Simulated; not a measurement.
{"formula": "CaBiNiO5", "space_group": "P2_1/c", "property": "magnetic ground state among collinear orders", "method": {"name": "r²SCAN+U (U = 2.4 eV on Ni)", "program": "dft", "known_error": "On oxides and halides with a U in our tests, it told rightly whether a magnet has a net moment or is an antiferromagnet in 158 of 184, missed measured ordered moments by 0.3 μB on average, and gave an order to 10 of 11 that really have none. Its competing phases and elements may have used any of our builds. Put on one zero, their energies agreed within 0.13 meV per atom in nine of ten, but about one magnetic run in fifty ended in another state."}, "notes": ["The moments are spins alone, and a site's is that within a sphere whose radius is about 0.4 of its atom's shortest bond.", "A label such as O1 counts that element's sites, in the structure's order.", "The values with spin–orbit coupling rest on a further run, with no atom moved and the spins started along c. All the others leave it out.", "In our tests on oxides, the gap in r²SCAN with a U missed measured ones by 0.5 eV on average, and was about as often too wide as too narrow."], "caution": "Some of these results are doubtful; see the notes after them.", "values": {"magnetic_order": "antiferromagnetic", "kind_of_order_is_decided_in_this_method": true, "net_moment_μB_per_formula_unit": 0.0, "site_moments_μB": {"Ni": [1.94, -1.94], "O1": [0.12, -0.12], "O2": [0.26, -0.26], "O4": [0.24, -0.24], "O5": [0.2, -0.2]}, "with_spin_orbit": {"sizes_of_spin_moments_μB": {"Ni": 1.94, "O": {"from": 0.01, "to": 0.26}}}, "without_it_on_the_same_k_points": {"sizes_of_spin_moments_μB": {"Ni": 1.94, "O": {"from": 0.01, "to": 0.26}}}, "list_of_orders": [{"order": "the ground state's order (spins opposed in none of the Ni–Ni pairs at 3.01 Å, all at 4.99 Å and none at 5.13 Å)", "energy_meV_per_magnetic_atom": -4.9}, {"order": "spins opposed in none of the Ni–Ni pairs at 3.01 Å, all at 4.99 Å and all at 5.13 Å", "energy_meV_per_magnetic_atom": -4.5}, {"order": "spins opposed in none of the Ni–Ni pairs at 3.01 Å, half at 4.99 Å and none at 5.13 Å", "energy_meV_per_magnetic_atom": -3.9}, {"order": "spins opposed in none of the Ni–Ni pairs at 3.01 Å, half at 4.99 Å and all at 5.13 Å", "energy_meV_per_magnetic_atom": -3.6}, {"order": "parallel spins", "energy_meV_per_magnetic_atom": 0}, {"order": "spins opposed in all of the Ni–Ni pairs at 3.01 Å, half at 4.99 Å and none at 5.13 Å", "energy_meV_per_magnetic_atom": 14.3}]}, "structure": {"cell": {"a": 5.838, "b": 10.392, "c": 8.296, "beta": 106.45}, "sites": [["Ca", "4e", 0.0258, 0.1005, 0.1802], ["Bi", "4e", 0.4948, 0.1012, 0.8452], ["Ni", "4e", 0.4038, 0.6161, 0.0673], ["O", "4e", 0.2286, 0.7228, 0.5236], ["O", "4e", 0.2424, 0.5243, 0.1885], ["O", "4e", 0.2821, 0.0448, 0.0116], ["O", "4e", 0.3494, 0.5466, 0.851], ["O", "4e", 0.3351, 0.2192, 0.3185]], "relaxed_in": "r²SCAN+U (U = 2.4 eV on Ni)", "starting_structure": "a calculated one from the Materials Project"}, "ground_state": {"method": "r²SCAN+U", "program": "dft", "energy_above_hull_meV_per_atom": 156}, "notes_on_the_results": {"notes": ["By their coarse meshes of k-points, the list's energies can be several meV off.", "Spins are parallel out to 3.01 Å, and opposed in all of the Ni–Ni pairs at 4.99 Å and in none at 5.13 Å. The spins form alternating (101) layers, 2.0 Å apart.", "This is the lowest state found from 14 collinear starts. The list's distances and energies, per Ni, are from rougher runs with fewer k-points, on the structure relaxed from parallel spins. With the full k-points, and relaxed only where that promised a gain, this state lies 4.9 meV per Ni below parallel spins. Relaxing this order promised next to no gain, so its structure is the one to which the parallel start relaxed. The list leaves out further states, from 0.0 up.", "The electrons with a U may settle in several states, and this is the lowest that a search found in this cell."]}}